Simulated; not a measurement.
{"formula": "Co2NbSe3", "space_group": "P2_1/m", "property": "Bader charges", "method": {"name": "r²SCAN+rVV10, with Bader's analysis of the density", "program": "our DFT code", "known_error": "In our tests on over 100 crystals, our DFT code's and VASP's mean charges of an element differed by 0.01 e in the median, and by about 0.3 e at most, in perchlorates, where our DFT code's match a calculation with all the electrons."}, "notes": ["Sites are numbered by element in the order of the structure's list, and are given only where an element's atoms differ by 0.05 e or more.", "A Bader charge is not an oxidation state: in a salt it's usually smaller, and in an alloy it also counts how the atoms share the space.", "Our own script averages the atoms' charges, and gives any maximum of the density on a bond between two like atoms of a non-metal or metalloid to those atoms.", "Electrons between the atoms, as in an electride, count as an atom's unless the density has a maximum there.", "The remaining notes are on the crystal's structure and ground state.", "r²SCAN+rVV10 can give a metal moments that are too large, or that the real one lacks, and can choose the wrong order.", "r²SCAN puts the magnetic metals Cr, Fe and Co too low in energy beside many of their compounds, so this crystal's energy above the hull may be too high."], "caution": "The crystal's structure or ground state is in some doubt; see the notes after the results.", "structure": {"cell": {"a": 6.967, "b": 3.623, "c": 9.639, "beta": 102.9}, "sites": [["Co", "2e", 0.0446, 0.25, 0.4282], ["Co", "2e", 0.6112, 0.25, 0.0844], ["Nb", "2e", 0.2089, 0.25, 0.7004], ["Se", "2e", 0.5657, 0.25, 0.8288], ["Se", "2e", 0.7278, 0.25, 0.4954], ["Se", "2e", 0.9612, 0.25, 0.1715]], "relaxed_in": "r²SCAN+rVV10", "starting_structure": "a calculated one from the Alexandria database"}, "values": {"mean_charges_e": {"Co": 0.29, "Nb": 1.47, "Se": -0.68}, "charges_of_unlike_sites_e": {"Co1": 0.14, "Co2": 0.44}, "mean_basin_volumes_Å3": {"Co": 12.0, "Nb": 13.4, "Se": 27.0}}, "ground_state": {"method": "r²SCAN+rVV10", "program": "our DFT code", "energy_above_hull_meV_per_atom": 91, "magnetic_order": "antiferromagnetic", "kind_of_order_is_decided_in_this_method": false}, "notes_on_the_results": {"notes": ["The remaining notes are on the crystal's structure and ground state.", "The magnetic order is undecided, since the lowest states are too close to rank with confidence.", "Against the structure on which the magnetic orders were first compared, the lowest one's relaxation strains the crystal by up to 1.7% and shifts atoms by up to 0.15 Å.", "The ground state's bands, in r²SCAN+rVV10, touch or overlap only slightly, and that functional can close a real gap."]}, "run_times": {"this_property": ["Our DFT code, r²SCAN+rVV10 single point with Bader charges (24 atoms, 196 k-points, spin-polarised): 2.2 min on 16 vCPUs (AMD EPYC)."]}}